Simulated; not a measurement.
{"formula": "Sr2MnRhO6", "space_group": "I4/m", "property": "optical response and colour of a metal", "method": {"name": "r²SCAN+U (U = 1.7 eV on Mn)", "program": "dft", "known_error": "In our tests on 21 metals, its reflectance near 633 nm missed the measured one by 4 percentage points in the median, but by 19 to 28 in copper, TiN and AuAl₂, and in an earlier test by 38 in VN."}, "notes": ["The spectrum is that of independent particles, without local fields or spin–orbit coupling. The free electrons' damping isn't calculated, but taken as 0.1 eV. The transitions between bands are smeared by 0.1 eV, and their lifetimes, which would smooth peaks and dips, are left out.", "A reflectance is a flat surface's at normal incidence, and the colour is that of its mirror reflection in daylight. They and ε are means over polarisations. The film is free-standing and has that mean ε, and the sunlight is AM1.5G. The sphere is far smaller than the wavelength, and a value for a range is a mean over photon energy. The dip is the lowest clear local minimum from 390 to 750 nm, and its place is only rough.", "These are the figures of the magnetic order that is given, and can change much with that order. The plasma energy and colour can be far off if the moments are false.", "The lowest plasmon is taken as the first energy at which ε₁ rises through zero with an ε₂ under 2, or under 5 if that zero is sharp. The strongest peak of energy loss can lie far higher.", "The remaining notes are on the crystal's structure and ground state.", "r²SCAN+U can choose the wrong magnetic order, or give one to a crystal that really has none."], "caution": "The crystal's structure or ground state is in some doubt; see the notes after the results.", "structure": {"cell": {"a": 5.432, "c": 7.859}, "sites": [["Sr", "4d", 0, 0.5, 0.25], ["Mn", "2a", 0, 0, 0], ["Rh", "2b", 0, 0, 0.5], ["O", "4e", 0, 0, 0.2455], ["O", "8h", 0.2057, 0.283, 0]], "relaxed_in": "r²SCAN+U (U = 1.7 eV on Mn)", "starting_structure": "a calculated one from the Alexandria database"}, "values": {"unscreened_plasma_energy_of_free_electrons_eV": 2.65, "least_unscreened_plasma_energy_over_polarisations_eV": 2.2, "polarisation_of_plasmon_and_onset": "along c", "lowest_plasmon_eV": 1.34, "interband_onset_eV": null, "width_of_clear_window_above_plasmon_eV": 0.0, "reflectance_percent": {"450 nm": 27, "550 nm": 28, "633 nm": 29, "650 nm": 28}, "permittivity_at_633_nm": {"ε1": 4.2, "ε2": 6.6}, "dip_in_reflectance": {"wavelength_nm": 490, "reflectance_percent": 21}, "interband_ε2": {"0.5 eV": 5.3, "0.75 eV": 7.5, "1 eV": 4.5, "1.25 eV": 5.0, "1.5 eV": 6.4, "2 eV": 6.6, "3 eV": 4.7, "5 eV": 3.7}, "colour_CIELAB": {"L*": 59, "a*": 5, "b*": 3, "C*": 6}, "sunlight_absorbed_by_an_opaque_piece_percent": 68, "daylight_through_a_10_nm_film_percent": 56, "width_of_hyperbolic_range_eV": 0.21, "absorption_of_a_small_sphere_in_water_um2_per_um3": {"400 to 700 nm": 19, "700 to 1350 nm": 11}, "mean_interband_ε2_from_800_to_2500_nm": 5.9}, "ground_state": {"method": "r²SCAN+U", "program": "dft", "energy_above_hull_meV_per_atom": 48, "magnetic_order": "ferromagnetic"}, "notes_on_the_results": {"notes": ["The free electrons' plasma energy is 2.65 eV (2.2 across c and 3.4 along c). The plasmon is given for light polarised along c, where the crystal conducts best. With the transitions between bands, the lowest plasmon lies at 1.34 eV, where that polarisation's ε₁ rises through zero and ε₂, with the free electrons' part, is 2.1. With such a loss a zero counts only if its width is under a fifth of its energy, and this one's width is 0.21 eV, which depends on the assumed damping. By axis, the lowest plasmons are: none under 8 eV (a zero at 0.71 eV is too damped) across c and 1.34 eV along c.", "Up to 8 eV, the mean ε₂ of the transitions between bands has local peaks of 7.2 at 1.4 eV, 6.0 at 2.8 eV, 6.8 at 4.5 eV and 3.8 at 5.6 eV. For light polarised along c, the ε₂ of the transitions between bands is already over 1 at 0.3 eV, the lowest energy that is looked at, so no onset is given. It is over 1 at the plasmon, so no clear window, in which it would stay under 1, opens there.", "Between 0.5 and 5 eV, a small sphere of it in water absorbs with its most prominent peak at 4.92 eV, where its cross-section for each volume is 68 μm² per μm³ and ε is 0.24 + 4.4i for the polarisation that absorbs most. The sphere's plasmon needs ε₁ near −3.5 and a small ε₂.", "From 1.03 eV to 1.24 eV the crystal is hyperbolic: ε₁ is negative for one polarisation and positive for another, and in both larger in size than ε₂. The loss matters least at 1.16 eV, where ε is 7.5 + 4.9i across c and −4.3 + 2.8i along c. Its lower end is set by the positive ε₁, and just beyond it ε is 4.7 + 4.9i across c. Its upper end is set by the negative ε₁, and just beyond it ε is −2.1 + 2.2i along c.", "The remaining notes are on the crystal's structure and ground state.", "The crystal comes out as a metal with its U, which suits insulators: a U favours moments, and an order of charges or orbitals that would open a gap can be missed.", "The ground state leaves out spin–orbit coupling, which is strong on Rh, and can change or remove the moments, and with them the order and any gap."]}, "run_times": {"this_property": ["r²SCAN+U single point with independent-particle optics (10 atoms, 1,024 k-points, 106 bands, k·p interpolation between the k-points, spin-polarised): 72 s on 16 vCPUs (AMD EPYC)."]}}